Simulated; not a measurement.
{"formula": "ZrRhIrCu", "space_group": "Pmmm", "property": "electric field gradients and quadrupole couplings", "method": {"name": "r²SCAN", "program": "dft", "known_error": "These runs use's own PAW data, which differ from the ground state's."}, "notes": ["The gradients are for atoms at rest. Vzz is the tensor's principal value of largest size. A coupling is the size of eQVzz/h, for the isotope's tabulated quadrupole moment Q (Stone, IAEA, INDC(NDS)-0833, 2021).", "Spin–orbit coupling is left out, which can move the gradients at and beside Ir. In our tests it moved some heavy elements' by next to nothing, and Bi's in Bi₂Se₃ by over half."], "caution": "Some of these results are doubtful; see the notes after them.", "structure": {"cell": {"a": 3.708, "b": 3.992, "c": 4.026}, "sites": [["Zr", "1a", 0, 0, 0], ["Rh", "1f", 0.5, 0.5, 0], ["Ir", "1d", 0.5, 0, 0.5], ["Cu", "1g", 0, 0.5, 0.5]], "relaxed_in": "r²SCAN", "starting_structure": "a calculated one from the Alexandria database"}, "values": {"sites": {"Zr": {"Vzz_1e21_V_per_m2": 2.56, "asymmetry": 0.5, "isotope": "91Zr", "quadrupole_coupling_size_MHz": 10.9, "highest_NQR_line_MHz": 3.13}, "Rh": {"Vzz_1e21_V_per_m2": -7.15, "asymmetry": 0.28}, "Ir": {"Vzz_1e21_V_per_m2": -14.2, "asymmetry": 0.53, "Vzz_axis": "along b", "isotope": "191Ir", "quadrupole_coupling_size_MHz": 281, "highest_NQR_line_MHz": 147}, "Cu": {"Vzz_1e21_V_per_m2": -2.37, "asymmetry": 0.02, "isotope": "63Cu", "quadrupole_coupling_size_MHz": 12.6, "highest_NQR_line_MHz": 6.31}}}, "ground_state": {"method": "r²SCAN", "program": "dft", "energy_above_hull_meV_per_atom": 27, "magnetic_order": "none"}, "notes_on_the_results": {"notes": ["By Löwdin's projections in the DFT code, Ir's d orbitals hold 8.12 electrons, and dxy + dx²−y² − (dxz + dyz)/2 − dz² is +0.01, with z along the axis of Vzz. These counts move charge from anions to cations, so they compare only between sites with like neighbours, and to about 0.03 electron. A positive imbalance makes Vzz more positive, but uneven p orbitals, which aren't counted, often outweigh it.", "The gradient at Ir is less sure than the known error says.", "At Zr, Rh and Cu, a coarser mesh of k-points may change the gradient by up to a quarter, or by 0.04 × 10²¹ V/m² where it is small."]}, "run_times": {"this_property": ["r²SCAN single point with electric field gradients (4 atoms, 16,720 k-points): 6.0 min on 4 vCPUs (Intel Xeon).", "r²SCAN single point with electric field gradients on a coarser k-mesh as a check (4 atoms, 6,160 k-points): 1.9 min on 4 vCPUs (Intel Xeon).", "r²SCAN single point (4 atoms, 3,432 k-points): 33 s on 4 vCPUs (AMD EPYC).", "Together these used 34 vCPU-minutes."]}}